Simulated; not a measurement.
{"formula": "TiV4", "space_group": "P4_2/mnm", "property": "electric field gradients and quadrupole couplings", "method": {"name": "r²SCAN", "program": "dft", "known_error": "In our tests on 74 crystals, none a known magnet or with a U, 83 quadrupole couplings lay typically 10% from the measured ones, but small ones can be far off, and in four salts with nearly degenerate d orbitals Fe's Mössbauer splittings were mostly 1.6 to 3 times too large."}, "notes": ["The gradients are for atoms at rest. Vzz is the tensor's principal value of largest size. A coupling is the size of eQVzz/h, for the isotope's tabulated quadrupole moment Q (Stone, IAEA, INDC(NDS)-0833, 2021). A site's number counts its element's sites in the structure's order.", "The gradients are those of the magnetic state, whose order, uneven filling of the orbitals or slight distortion can give a site a gradient or an asymmetry that the structure's symmetry forbids. Where it makes a site's atoms differ, the largest is given. An NQR line leaves out the hyperfine field of that order, which would split it.", "The remaining notes are on the crystal's structure and ground state.", "r²SCAN can give a metal moments that are too large, or that the real one lacks, and can choose the wrong order."], "caution": "Some of these results are doubtful; see the notes after them.", "values": {"sites": {"Ti1": {"Vzz_1e21_V_per_m2": -3.09, "asymmetry": 0.81, "isotope": "49Ti", "quadrupole_coupling_size_MHz": 18.4, "highest_NQR_line_MHz": 3.68}, "Ti2": {"Vzz_1e21_V_per_m2": -2.12, "asymmetry": 0.38, "isotope": "49Ti", "quadrupole_coupling_size_MHz": 12.7, "highest_NQR_line_MHz": 2.68}, "V1": {"Vzz_1e21_V_per_m2": 1.17, "asymmetry": 0.22, "Vzz_axis": "at right angles to c (along its bonds to Ti and V)", "isotope": "51V", "quadrupole_coupling_size_MHz": 1.48, "highest_NQR_line_MHz": 0.315}, "V2": {"Vzz_1e21_V_per_m2": 4.71, "asymmetry": 0.13, "Vzz_axis": "at right angles to c (along its bonds to Ti and V)", "isotope": "51V", "quadrupole_coupling_size_MHz": 5.93, "highest_NQR_line_MHz": 1.27}, "V3": {"Vzz_1e21_V_per_m2": 5.54, "asymmetry": 0.09, "Vzz_axis": "along c (towards a neighbouring V)", "isotope": "51V", "quadrupole_coupling_size_MHz": 6.96, "highest_NQR_line_MHz": 1.49}}}, "structure": {"cell": {"a": 9.477, "c": 4.762}, "sites": [["Ti", "2a", 0, 0, 0], ["Ti", "4f", 0.3903, 0.3903, 0], ["V", "8i", 0.0681, 0.7333, 0], ["V", "8i", 0.1248, 0.4675, 0], ["V", "8j", 0.1846, 0.1846, 0.25]], "relaxed_in": "r²SCAN", "starting_structure": "a calculated one from the Open Quantum Materials Database"}, "ground_state": {"method": "r²SCAN", "program": "dft", "energy_above_hull_meV_per_atom": 96, "magnetic_order": "antiferromagnetic"}, "notes_on_the_results": {"notes": ["By Löwdin's projections, V1's d orbitals hold 4.03 electrons, and dxy + dx²−y² − (dxz + dyz)/2 − dz² is −0.04, with z along the axis of Vzz; V2's d orbitals hold 3.98 electrons, and dxy + dx²−y² − (dxz + dyz)/2 − dz² is −0.07, with z along the axis of Vzz; V3's d orbitals hold 4.04 electrons, and dxy + dx²−y² − (dxz + dyz)/2 − dz² is −0.23, with z along the axis of Vzz. These counts move charge from anions to cations, so they compare only between sites with like neighbours, and to about 0.03 electron. A positive imbalance makes Vzz more positive, but uneven p orbitals, which aren't counted, often outweigh it.", "At Ti1 and Ti2, a coarser mesh of k-points may change the gradient by up to a quarter, or by 0.04 × 10²¹ V/m² where it is small.", "Where the asymmetry is near 1, Vzz's sign and axis say little."]}, "run_times": {"this_property": ["r²SCAN single point with electric field gradients, 2 runs (30 atoms, spin-polarised): 3.6 min (108 k-points) and 5.5 min (224 k-points) on 16 vCPUs (Intel Xeon).", "r²SCAN single point (30 atoms, 216 k-points, spin-polarised): 6.2 min on 16 vCPUs (Intel Xeon).", "Together these used 4.1 vCPU-hours."]}}